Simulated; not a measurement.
{"step": "Ir(CH2CHCH2)(CO)3* + O* → Ir(CH2CHCH2)(CO)2* + CO2*", "face": "Ir(211)", "about": "Part of a network of reactions for the thermal atomic layer deposition of Ir on itself. The slab was cut from the crystal at rev-vdW-DF2's lattice (a = 3.859 Å), and is 8.5 Å thick, with its lowest 50% of atoms held. It has (111) terraces three atoms wide, between (100) steps. In rev-vdW-DF2's tests of this slab with Cl, CO and an adatom, a finer k-mesh than the energies' moved an energy of adsorption by up to 0.008 eV (0.4%), a wider cell (where the site was the same) by 0.009 eV (0.5%), and more held layers by 0.02 eV (1.2%), where the percentages are of those energies' mean size.", "method": "Plane-wave PAW DFT in our DFT code. rev-vdW-DF2 made the structures and vibrations, from starts that learned potentials proposed, and r²SCAN+rVV10, optB88-vdW and RPBE are single points on those structures. optB88-vdW is close kin to rev-vdW-DF2, so their agreement shows little, and RPBE has no dispersion, so it binds large fragments too weakly. A star marks what is adsorbed. Each fragment is alone in its cell on a clean face, where a film that grows is crowded and rough. Energies are electronic, with no zero-point energy unless they say so. The slab is Ir120, with its lowest 60 atoms held, in a cell of 1.82 nm² by 27.5 Å, with a dipole correction. Its k-mesh is 2×2 shifted for structures and 2×2 shifted for energies, which are extrapolated from a Gaussian smearing of 0.2 eV. Each energy had a search for lower electronic states. rev-vdW-DF2's also tested for a magnet, and the other methods have spin only where it found one. Wavenumbers are with the slab held still, so by the reduced mass the stretch of a bond to one of its atoms is too low, by up to about half where that atom is much the lighter. Reactants and products are each at their lowest found, and apart, from runs that aren't among those timed here. For a metal complex that any cycle doses, a whole silane, H2, O2, O3 and N2O, that is only among the forms in which it lands from the gas. Atoms count as bonded within 1.22 times the sum of their covalent radii plus 0.1 Å, and hollows of different stacking aren't told apart.", "search": "The learned potential PET-MAD began 36 scans and 80 guesses with the bonds half made, and refined the lowest, which it also tried at 24 other places. Another learned potential climbed from 32 copies of the lowest tops. A second search began from a low pose of Ir(CH2CHCH2)(CO)3* that DFT had relaxed. DFT tried 3 of the lowest paths, and a lower one may exist. Moves between sites and conformers are taken to be faster than the step. One calculator jumped between all these structures, which is the likely cause of any warning on its trajectory's energy.", "known_errors": ["Against 15 barriers of small molecules on Ru, Rh, Ir and NiAl, derived from measurements (three are those of functionals that match molecular beams, one of them RPBE), the mean absolute error was 0.41 eV (46% of the mean size) in rev-vdW-DF2, 0.50 (55%) in r²SCAN+rVV10, 0.35 (39%) in optB88-vdW and 0.16 (18%) in RPBE. On average rev-vdW-DF2 put the 7 from the gas 0.56 eV (77%) too low, the 5 splittings on the surface 0.29 eV (31%) too low and the 3 recombinations 0.28 eV (22%) too high. In rev-vdW-DF2, 29 differences between them of over 0.2 eV (0.87 on average) were 58% off, and 86% had the right sign. So rev-vdW-DF2 missed our pass mark (0.2 eV and 25%, with differences under 50% off and 85% right in sign). RPBE met it. Trends between faces are barely tested. No measured case had a halogen, a precursor or a large ligand, or was on Mo or a silicide.", "In all 26 whole reactions that were checked against tabulated enthalpies (of metal halides, carbonyls and RuO₄), all four methods put the way from the gaseous precursor to the film too far uphill, by a mean 1.6 to 1.9 eV a molecule (47% to 57% of the mean size). Their spread doesn't show this error, and how it's shared among the steps is unknown.", "A random 162 steps were searched again on PET-MAD alone, about three times as hard and from another seed. In rev-vdW-DF2 its top was over 0.1 eV lower (about 14% of a typical barrier) in 24, and that much higher in 11. Only 10 of the lower ones were converged saddles that lead to the products, and those were at most 0.5 eV lower.", "As a test of the program alone, VASP made r²SCAN+rVV10 single points on the same structures for 1099 steps of smaller fragments without spin. Its barriers differed from our DFT code's by a mean 0.004 eV (0.6% of their mean size), and by at most 0.03."], "outcome": "The top is a saddle that was converged on DFT's forces, with a negative curvature along its mode. DFT relaxations from its two sides gave the structures before and after it. Those could stop at 0.05 eV/Å, so either may be a shelf and no true minimum.", "top_above_the_reactants_eV": {"rev-vdW-DF2": 1.31, "r²SCAN+rVV10": 1.24, "optB88-vdW": 1.42, "RPBE": 1.66, "range": "0.42 eV, 30% of their mean size (0.18 eV without RPBE)"}, "reaction_energy_eV": {"rev-vdW-DF2": -0.59, "r²SCAN+rVV10": -0.54, "optB88-vdW": -0.57, "RPBE": -0.97, "range": "0.43 eV, 64% of their mean size (0.05 eV without RPBE)", "signs": "agree"}, "rates": {"about": "By transition-state theory, at kT/h over the highest in free energy of the top and the two sides, with no tunnelling, diffusion or count of equivalent paths. Where two fragments meet, a constant is per site, and is to be multiplied by both coverages. The adsorbate's atoms vibrate harmonically on a rigid slab, with imaginary modes and those under 50 cm⁻¹ raised to that, which understates the entropy of what is loosely bound.", "°C": [200, 300, 400], "forward": {"rev-vdW-DF2_zero_point_change_to_the_top_eV": 0.0, "rev-vdW-DF2_prefactor_over_the_top_at_300_°C_per_s": "1.4e+12", "log10_rate_constant_per_s": {"rev-vdW-DF2": [-1.8, 0.6, 2.3], "r²SCAN+rVV10": [-1.1, 1.2, 2.8], "optB88-vdW": [-2.9, -0.3, 1.6], "RPBE": [-5.5, -2.4, -0.3], "range": [4.4, 3.6, 3.1], "range_without_RPBE": [1.8, 1.5, 1.2]}}, "backward": {"rev-vdW-DF2_zero_point_change_to_the_top_eV": -0.05, "rev-vdW-DF2_prefactor_over_the_top_at_300_°C_per_s": "1.3e+11", "log10_rate_constant_per_s": {"rev-vdW-DF2": [-8.5, -5.1, -2.7], "r²SCAN+rVV10": [-7.4, -4.2, -1.9], "optB88-vdW": [-9.5, -5.9, -3.4], "RPBE": [-16.3, -11.6, -8.2], "range": [8.9, 7.4, 6.3], "range_without_RPBE": [2.1, 1.7, 1.5]}}}, "in_rev-vdW-DF2": {"apart": {"Ir(CH2CHCH2)(CO)3*": "Ir to 4 Ir; C to 2 Ir; C to 1 Ir (×4)", "O*": "O to 2 Ir", "Ir(CH2CHCH2)(CO)2*": "Ir to 5 Ir; C to 1 Ir (×3)", "CO2*": "C to 1 Ir; O to 1 Ir"}, "along_the_path": {"before": {"eV_against_the_top_on_the_structures_mesh": -0.56, "parting_Ir1–C10_Å": 2.11, "forming_C10–O16_Å": 2.88, "bonded": "Ir to 5 Ir; C to 1 Ir (×3); C to 2 Ir; H to 1 Ir; O to 2 Ir"}, "top": {"eV_against_the_top_on_the_structures_mesh": 0.0, "parting_Ir1–C10_Å": 2.17, "forming_C10–O16_Å": 1.87, "bonded": "Ir to 5 Ir; C to 1 Ir (×3); C to 2 Ir; H to 1 Ir; O to 1 Ir; O to 2 Ir"}, "after": {"eV_against_the_top_on_the_structures_mesh": -1.46, "parting_Ir1–C10_Å": 3.79, "forming_C10–O16_Å": 1.28, "bonded": "Ir to 5 Ir; C to 1 Ir (×4); O to 1 Ir (×2)"}}, "at_the_top": {"bonds_to_the_slab_Å": {"Ir1–Ir(s)": [2.73, 2.77, 2.78, 2.81, 2.9], "C2–Ir(s)": [2.16], "C5–Ir(s)": [2.15, 2.43], "H6–Ir(s)": [1.92], "C10–Ir(s)": [2.06], "O11–Ir(s)": [2.26], "C14–Ir(s)": [1.98], "O16–Ir(s)": [1.98, 2.04]}, "own_bonds_Å": {"C2–C5": 1.44, "C5–H6": 1.17, "Ir1–C7": 2.22, "C5–C7": 1.49, "Ir1–C10": 2.17, "C10–O11": 1.23, "Ir1–C12": 1.88, "C12–O13": 1.15, "Ir1–C14": 2.14, "C14–O15": 1.18}, "bader_charge_e": -1.09, "bader_charges_e": {"Ir1": 0.43, "C2": -0.09, "C5": -0.16, "C7": -0.1, "C10": 0.82, "O11": -1.08, "C12": 1.01, "O13": -1.08, "C14": 0.83, "O15": -1.09, "O16": -0.78}, "work_function_eV": {"clean": 5.53, "with_it": 5.38}, "d_band_centre_of_the_bonded_atoms_when_clean_eV": -2.08, "largest_move_of_a_slab_atom_Å": 0.27, "wavenumbers_cm-1": "372i 61 69 80 88 108 115 146 193 202 220 237 273 318 341 361 377 384 404 418 427 450 460 480 509 527 541 573 753 769 867 883 939 1019 1069 1120 1204 1286 1396 1436 1460 1783 2022 2172 2952 3013 3037 3119", "structure_Å": "Ir1 0.00 0.00 1.08; C2 -3.02 1.13 2.15; H3 -4.05 1.46 2.26; H4 -2.74 0.29 2.79; C5 -2.02 2.11 1.78; H6 -2.38 3.22 1.85; C7 -0.57 1.92 2.05; H8 -0.34 1.85 3.12; H9 0.05 2.69 1.58; C10 0.77 -2.00 0.73; O11 1.78 -2.50 1.23; C12 -0.33 -0.67 2.81; O13 -0.54 -1.05 3.87; C14 2.03 0.58 1.47; O15 2.54 0.85 2.50; O16 -0.71 -3.04 1.19; Ir(s) 0.48 -1.46 -1.23; Ir(s) -0.08 1.29 -1.38; Ir(s) 2.40 0.47 -0.47; Ir(s) -2.41 0.81 0.10; Ir(s) -1.91 -1.80 0.09; Ir(s) -2.87 3.57 0.03; Ir(s) 2.98 -2.31 -0.68; Ir(s) -1.18 -4.60 0.07"}}, "notes": ["Whatever has over nine atoms other than H is in a wider cell than the rest. Each energy is taken against its own cell's clean slab."], "run_times": ["a search for a fragment's poses with the learned potential PET-MAD (135 atoms): 3,996 s on 16 vCPUs (Intel Xeon).", "a search for a step's saddles with the learned potential PET-MAD, 2 runs (136 atoms): 8,597 to 12,709 s each on 16 vCPUs (Intel Xeon).", "rev-vdW-DF2 search for a saddle and its ends in our DFT code, with the learned potential PET-MAD choosing the steps, 2 runs (136 atoms): 2,427 to 37,718 s each on 16 vCPUs (Intel Xeon).", "rev-vdW-DF2 relaxation of a slab in our DFT code (120 atoms): 117 s on 16 vCPUs (AMD EPYC).", "rev-vdW-DF2 single point on a slab in our DFT code, with a search for lower electronic states, 3 runs (120 to 136 atoms): 104 to 1,191 s each on 16 vCPUs (AMD EPYC).", "r²SCAN+rVV10 single point on a slab in our DFT code, with a search for lower electronic states, 2 runs (120 to 136 atoms): 311 to 429 s each on 16 vCPUs (AMD EPYC, Intel Xeon).", "optB88-vdW single point on a slab in our DFT code, with a search for lower electronic states, 2 runs (120 to 136 atoms): 120 to 138 s each on 16 vCPUs (AMD EPYC, Intel Xeon).", "RPBE single point on a slab in our DFT code, with a search for lower electronic states, 2 runs (120 to 136 atoms): 76 to 103 s each on 16 vCPUs (AMD EPYC).", "searches for saddles and their ends with a learned potential, and not DFT (136 atoms): 31 s on one shared H100.", "rev-vdW-DF2 force constants of an adsorbate by finite differences in our DFT code, 3 runs (136 atoms): 2,455 to 5,456 s each on 16 vCPUs (AMD EPYC, Intel Xeon)."]}